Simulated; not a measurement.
{"formula": "Li2EuGeS4", "space_group": "I-42m", "property": "the gap and the moments in a hybrid functional", "method": {"name": "a hybrid functional, starting from the crystal as relaxed in r²SCAN", "program": "our DFT code", "settings": {"hybrid": "PBE0"}, "run_in": "PBE0", "as_run": ["Our DFT code calculated the crystal as relaxed in r²SCAN, with no atom moved and in its magnetic order, in PBE0, which has 25% exact exchange at every range, with the rest of exchange and correlation from PBE."], "in_general": "Bands and any moments are made self-consistent in the hybrid from the ground state's magnetic order, with atoms held and without spin–orbit coupling. The less a crystal screens, the more exact exchange it needs. In our tests against 125 nonmagnetic solids' measured gaps, HSE06 was mostly nearer where PBE0 gave under 5 eV, which averaged 0.5 too wide. PBE0 was nearer above. Beyond 6.5 eV both fell short. Our DFT code gives the levels and the moments, and our own scripts find the band edges among them.", "caveats": ["With divalent europium a hybrid's gap can depend on the code. In HSE06, on the same structures of 18 such crystals, VASP's gap was 6 to about 75% narrower than that of our DFT code, with a median of 13%. The difference was mostly about 0.2 eV, so it matters most in narrow gaps. Our DFT code is probably nearer to HSE06's own result, since its all-electron and PAW gaps agreed within 3% in three such crystals, though no independent code has confirmed that."]}, "notes": ["Our DFT code calculated the crystal as relaxed in r²SCAN, with no atom moved and in its magnetic order, in PBE0, which has 25% exact exchange at every range, with the rest of exchange and correlation from PBE."], "values": {"band_gap_by_PBE0_in_eV": 2.86}, "structure": {"cell": {"a": 6.539, "c": 7.691}, "sites": [["Li", "4d", 0, 0.5, 0.25], ["Eu", "2a", 0, 0, 0], ["Ge", "2b", 0, 0, 0.5], ["S", "8i", 0.1973, 0.1973, 0.336]], "relaxed_in": "r²SCAN", "starting_structure": "a measured one from the Crystallography Open Database"}, "notes_on_the_results": {"notes": ["Band gap (PBE0): 2.86 eV, indirect. The least direct gap is 2.92 eV. That is in the zone of the magnetic cell, which is twice as large as the crystal's primitive cell and folds its bands. r²SCAN's own gap is 0.36 eV, and its least direct gap is 0.39 eV. With divalent europium this gap depends on the code: VASP's is usually narrower than our DFT code's.", "Moments in PBE0: Eu 6.92 (6.87 before) μB, with a net moment of 0.00 μB per formula unit."]}, "run_times": {"this_calculation": ["Our DFT code, PBE0 single point (16 atoms, 32 k-points, spin-polarised): 26 s on 16 vCPUs (AMD EPYC)."]}}